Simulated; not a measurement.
{"material": "amorphous Si₀.₇Zr₀.₃O₂ on monolayer WS₂", "family": "amorphous insulators on monolayer channels", "design": {"channel": "WS2", "host": "Si", "guest": "Zr", "share": 0.3, "nitrogen": 0}, "what": "one cell of amorphous Si₀.₇Zr₀.₃O₂", "formula": "Zr11O74Si26", "method": "Quenched from the melt with the learned potential PET-MAD, which also gave the vibrations, and relaxed with its cell in r²SCAN (our DFT code). The gap with vibrations is from one snapshot, so its difference from the gap at rest is noisy. A gap is at Γ. It passes over one filled level for every 20 anions, and up to as many empty ones that are spread over fewer than ten atoms. The optical permittivity is from r²SCAN in VASP.", "check_against_measurements": {"summary": "This method failed its check, against 20 barriers for holes by photoemission on MoS₂ and WS₂ of one or more layers. A change of insulator was 1.31 eV off (root mean square), where 0.5 was allowed and predicting no change gives 1.28. The values were 1.0 eV off, and the worst, one each of TiO₂ and ZnO, 2.5 eV. Three changes of channel on silica were 0.95 eV off, against 0.57. Six conduction edges by internal photoemission were from 0.4 eV too low to 1.4 eV too high. These figures are from before hydrogen was tethered to the anions in the melt. The channel's gap, which the barrier for electrons subtracts, is unchecked, as are the density, the permittivity and the bonds.", "properties": {}}, "caveats": ["By our own rule, a cell is partly crystallised if its cations' strongest Bragg peak is over half a perfect crystal's. Glassy ones have 0.15 to 0.4 of it, and some lie between.", "The hybrid's gaps of these glasses can miss those of real films by about 2 eV either way. Silica's is 9.9 eV against a measured 8.9 (Afanas'ev and Stesmans, 2000)."], "quench_ps": 13.8, "partly_crystallised": false, "density_g_cm3": 2.912, "optical_permittivity_zz": 2.628, "gap_ev": {"r2scan": 5.01, "hse06": 6.169, "dielectric_dependent_pbe0": 8.273, "dielectric_dependent_pbe0_with_vibrations": 8.154}, "cations": {"Si": {"anions_around": 4.0, "median_bond_angstrom": 1.621}, "Zr": {"anions_around": 5.636, "median_bond_angstrom": 2.048}}, "largest_force_left_ev_angstrom": 0.028, "structure_from_learned_potential": {"lattice_angstrom": [[11.835, 0.0, 0.0], [0.0, 11.835, 0.0], [0.0, 0.0, 11.835]], "sites_fractional": [["O", 0.8034, 0.3637, 0.8829], ["Si", 0.9319, 0.7582, 0.7898], ["O", 0.8785, 0.8726, 0.1627], ["O", 0.0626, 0.5513, 0.4728], ["Si", 0.0012, 0.5629, 0.1266], ["O", 0.0543, 0.5433, 0.2501], ["Si", 0.5133, 0.9986, 0.6527], ["O", 0.0077, 0.8781, 0.4867], ["O", 0.1632, 0.0351, 0.3604], ["Si", 0.1565, 0.1104, 0.8564], ["O", 0.6857, 0.3721, 0.4168], ["O", 0.5904, 0.4102, 0.9629], ["O", 0.5687, 0.4825, 0.5762], ["Zr", 0.9006, 0.4938, 0.8931], ["O", 0.8025, 0.8894, 0.4898], ["O", 0.7613, 0.0651, 0.2101], ["O", 0.5792, 0.2023, 0.0748], ["Zr", 0.3756, 0.7099, 0.3253], ["Si", 0.1954, 0.9274, 0.2828], ["O", 0.2493, 0.1857, 0.7945], ["O", 0.6121, 0.0147, 0.7465], ["Si", 0.9146, 0.0872, 0.744], ["Si", 0.7508, 0.6247, 0.1159], ["O", 0.8827, 0.6308, 0.1503], ["Zr", 0.6503, 0.7969, 0.4804], ["O", 0.385, 0.8419, 0.8977], ["O", 0.9909, 0.46, 0.7635], ["O", 0.1212, 0.1848, 0.9681], ["Si", 0.3116, 0.9024, 0.8004], ["Si", 0.8609, 0.1571, 0.2244], ["O", 0.2137, 0.6098, 0.6306], ["O", 0.5157, 0.7409, 0.3961], ["O", 0.5821, 0.2219, 0.835], ["O", 0.1964, 0.6433, 0.8586], ["O", 0.2317, 0.417, 0.5095], ["Zr", 0.656, 0.3655, 0.8158], ["O", 0.9178, 0.0367, 0.6172], ["Zr", 0.9151, 0.8502, 0.3434], ["O", 0.0403, 0.7067, 0.7248], ["Si", 0.9095, 0.9076, 0.5764], ["O", 0.9849, 0.463, 0.039], ["Si", 0.9791, 0.5648, 0.3655], ["Si", 0.5574, 0.076, 0.0303], ["O", 0.6274, 0.5635, 0.7706], ["O", 0.4803, 0.3056, 0.477], ["O", 0.0776, 0.6572, 0.0571], ["O", 0.8209, 0.276, 0.2774], ["Zr", 0.356, 0.9258, 0.0467], ["Si", 0.5234, 0.3263, 0.0464], ["O", 0.4016, 0.3077, 0.9855], ["O", 0.1248, 0.1804, 0.192], ["O", 0.8453, 0.6563, 0.826], ["O", 0.283, 0.8443, 0.3451], ["Si", 0.0922, 0.1448, 0.3212], ["O", 0.8841, 0.3082, 0.4944], ["O", 0.8256, 0.018, 0.8217], ["O", 0.5159, 0.6556, 0.9766], ["O", 0.199, 0.8155, 0.0201], ["O", 0.6994, 0.7484, 0.0819], ["O", 0.9243, 0.6901, 0.3658], ["O", 0.2774, 0.6114, 0.4161], ["O", 0.3935, 0.9744, 0.7176], ["O", 0.2305, 0.9902, 0.8778], ["Si", 0.1742, 0.6923, 0.7315], ["O", 0.518, 0.495, 0.3624], ["O", 0.438, 0.0697, 0.9597], ["Si", 0.5504, 0.5021, 0.2311], ["Si", 0.4244, 0.6631, 0.0732], ["Si", 0.4201, 0.234, 0.5773], ["O", 0.4548, 0.5946, 0.1914], ["O", 0.2903, 0.209, 0.542], ["O", 0.238, 0.8146, 0.7258], ["O", 0.6883, 0.8369, 0.8508], ["O", 0.0416, 0.0745, 0.7936], ["O", 0.5346, 0.9752, 0.1238], ["Si", 0.5637, 0.4104, 0.4606], ["Zr", 0.6639, 0.6789, 0.8954], ["Si", 0.6992, 0.973, 0.8419], ["Zr", 0.4073, 0.2169, 0.8457], ["O", 0.7161, 0.8362, 0.3128], ["O", 0.7515, 0.5637, 0.9934], ["O", 0.4037, 0.7831, 0.1388], ["O", 0.8741, 0.4787, 0.3603], ["O", 0.0866, 0.2886, 0.6178], ["O", 0.4279, 0.2999, 0.6968], ["O", 0.7658, 0.445, 0.6633], ["O", 0.6738, 0.5559, 0.2062], ["O", 0.5561, 0.8997, 0.5698], ["O", 0.6988, 0.6624, 0.5738], ["Si", 0.1973, 0.5488, 0.5075], ["Si", 0.198, 0.6823, 0.9885], ["Si", 0.1808, 0.2892, 0.5212], ["Zr", 0.9324, 0.3456, 0.6516], ["O", 0.2592, 0.976, 0.1706], ["O", 0.078, 0.8593, 0.2482], ["O", 0.5225, 0.3859, 0.1697], ["O", 0.9244, 0.1848, 0.1041], ["O", 0.6686, 0.0217, 0.9687], ["O", 0.4906, 0.1154, 0.586], ["Si", 0.674, 0.5454, 0.6393], ["Si", 0.8182, 0.3561, 0.3885], ["O", 0.047, 0.0102, 0.0576], ["O", 0.9578, 0.1029, 0.3119], ["Si", 0.0541, 0.1449, 0.0799], ["O", 0.301, 0.6124, 0.0432], ["Zr", 0.7069, 0.9091, 0.1665], ["Zr", 0.0213, 0.853, 0.066], ["O", 0.8738, 0.2152, 0.7343], ["O", 0.88, 0.835, 0.6892], ["O", 0.9663, 0.8202, 0.9076], ["O", 0.1201, 0.2485, 0.4034]]}, "structure_after_r2scan": {"lattice_angstrom": [[11.702, -0.047, 0.205], [-0.047, 12.1, -0.052], [0.205, -0.052, 11.755]], "sites_fractional": [["O", 0.8088, 0.3743, 0.8639], ["Si", 0.936, 0.7632, 0.7869], ["O", 0.8811, 0.8621, 0.1606], ["O", 0.0618, 0.5463, 0.4738], ["Si", 0.9951, 0.5643, 0.1262], ["O", 0.0529, 0.5426, 0.2462], ["Si", 0.5144, 0.0047, 0.6534], ["O", 0.0145, 0.875, 0.4782], ["O", 0.1631, 0.0392, 0.3553], ["Si", 0.1642, 0.0949, 0.8489], ["O", 0.6817, 0.383, 0.4165], ["O", 0.5927, 0.406, 0.9792], ["O", 0.5624, 0.4894, 0.582], ["Zr", 0.9034, 0.5049, 0.8858], ["O", 0.808, 0.8846, 0.4889], ["O", 0.7679, 0.0602, 0.2079], ["O", 0.5733, 0.2011, 0.0832], ["Zr", 0.3728, 0.7179, 0.3285], ["Si", 0.1953, 0.9296, 0.2817], ["O", 0.2638, 0.1629, 0.7854], ["O", 0.6101, 0.0181, 0.7496], ["Si", 0.9234, 0.0841, 0.7379], ["Si", 0.7425, 0.6203, 0.1156], ["O", 0.8723, 0.6223, 0.157], ["Zr", 0.6491, 0.8006, 0.4811], ["O", 0.3949, 0.8394, 0.8954], ["O", 0.9922, 0.4703, 0.7524], ["O", 0.1269, 0.1737, 0.9586], ["Si", 0.3165, 0.8905, 0.7987], ["Si", 0.8624, 0.1574, 0.2252], ["O", 0.2155, 0.5977, 0.6325], ["O", 0.5127, 0.7438, 0.402], ["O", 0.5843, 0.2364, 0.8268], ["O", 0.1902, 0.6346, 0.8616], ["O", 0.2367, 0.4183, 0.4974], ["Zr", 0.6514, 0.3819, 0.8219], ["O", 0.9235, 0.0356, 0.6089], ["Zr", 0.9181, 0.8372, 0.3418], ["O", 0.0437, 0.7055, 0.7224], ["Si", 0.916, 0.9078, 0.5714], ["O", 0.9842, 0.4709, 0.0312], ["Si", 0.9794, 0.5589, 0.3673], ["Si", 0.5584, 0.0773, 0.0346], ["O", 0.6229, 0.5715, 0.7758], ["O", 0.4832, 0.3068, 0.4863], ["O", 0.0702, 0.6629, 0.0604], ["O", 0.8137, 0.2702, 0.2824], ["Zr", 0.3656, 0.9203, 0.0453], ["Si", 0.5171, 0.3223, 0.0573], ["O", 0.3989, 0.3019, 0.9913], ["O", 0.1329, 0.1798, 0.1844], ["O", 0.8444, 0.6662, 0.8251], ["O", 0.2812, 0.8509, 0.347], ["Si", 0.0966, 0.1479, 0.3157], ["O", 0.8695, 0.3022, 0.5022], ["O", 0.8292, 0.0161, 0.8143], ["O", 0.5154, 0.6503, 0.9805], ["O", 0.2037, 0.81, 0.0174], ["O", 0.6964, 0.7444, 0.0854], ["O", 0.9232, 0.6811, 0.371], ["O", 0.2724, 0.6173, 0.4149], ["O", 0.3955, 0.9584, 0.7093], ["O", 0.2304, 0.9756, 0.8746], ["Si", 0.1767, 0.6819, 0.7328], ["O", 0.5069, 0.4955, 0.3705], ["O", 0.4414, 0.0685, 0.9618], ["Si", 0.5361, 0.499, 0.2367], ["Si", 0.4205, 0.659, 0.0782], ["Si", 0.4143, 0.241, 0.5868], ["O", 0.4437, 0.5923, 0.1976], ["O", 0.2874, 0.2154, 0.5429], ["O", 0.2484, 0.7975, 0.7279], ["O", 0.685, 0.8454, 0.8569], ["O", 0.0503, 0.0621, 0.7839], ["O", 0.5382, 0.9724, 0.1226], ["Si", 0.5583, 0.416, 0.4668], ["Zr", 0.6649, 0.688, 0.8976], ["Si", 0.6999, 0.9782, 0.8413], ["Zr", 0.4112, 0.2176, 0.847], ["O", 0.7166, 0.8352, 0.3138], ["O", 0.7482, 0.5664, 0.9887], ["O", 0.4042, 0.7795, 0.1411], ["O", 0.8791, 0.4682, 0.3638], ["O", 0.0822, 0.3, 0.6112], ["O", 0.4166, 0.311, 0.7046], ["O", 0.7623, 0.457, 0.6608], ["O", 0.6609, 0.5507, 0.2035], ["O", 0.5654, 0.9196, 0.5591], ["O", 0.692, 0.6696, 0.5772], ["Si", 0.1972, 0.5455, 0.5057], ["Si", 0.1951, 0.6789, 0.9905], ["Si", 0.1811, 0.2948, 0.5147], ["Zr", 0.9249, 0.3472, 0.656], ["O", 0.2604, 0.9723, 0.1652], ["O", 0.0792, 0.86, 0.2464], ["O", 0.5049, 0.3823, 0.1811], ["O", 0.9291, 0.189, 0.1039], ["O", 0.6732, 0.0346, 0.9665], ["O", 0.4828, 0.1253, 0.6068], ["Si", 0.6687, 0.5533, 0.6411], ["Si", 0.8139, 0.352, 0.393], ["O", 0.0443, 0.0116, 0.0613], ["O", 0.9606, 0.1109, 0.3104], ["Si", 0.0583, 0.1439, 0.0761], ["O", 0.2958, 0.6114, 0.0471], ["Zr", 0.7122, 0.9063, 0.1676], ["Zr", 0.0279, 0.8562, 0.0612], ["O", 0.8897, 0.2109, 0.739], ["O", 0.8885, 0.838, 0.6863], ["O", 0.9716, 0.8239, 0.9044], ["O", 0.1257, 0.2507, 0.3966]]}, "run_times": ["r²SCAN and HSE06 on the channel in our DFT code, 2 runs (3 to 12 atoms): 22 to 28 s each on 16 vCPUs (AMD EPYC, Intel Xeon).", "melt, quench and vibrations of the glass with PET-MAD, 6 runs (111 atoms): 1,100 to 2,789 s each on 4 vCPUs (AMD EPYC, Intel Xeon).", "r²SCAN relaxation of the glass in our DFT code, 6 runs (111 atoms): 137 to 367 s each on 16 vCPUs (AMD EPYC, Intel Xeon).", "levels of the glass in our DFT code, once with HSE06 and twice with dielectric-dependent PBE0, 6 runs (111 atoms): 236 to 490 s each on 16 vCPUs (AMD EPYC, Intel Xeon).", "melt and quench of the film with PET-MAD, 16 runs (132 atoms): 725 to 1,643 s each on 4 vCPUs (AMD EPYC, Intel Xeon).", "relaxation of the sheet on the film with PET-MAD and D3, 16 runs (168 atoms): 282 to 902 s each on 4 vCPUs (AMD EPYC, Intel Xeon).", "r²SCAN+rVV10 relaxation of the stack in our DFT code, 16 runs (168 atoms): 51 to 141 s each on 16 vCPUs (AMD EPYC, Intel Xeon)."]}